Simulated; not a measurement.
{"formula": "MnTa2Se6", "space_group": "C2/m", "property": "magnetic moments under pressure", "method": {"name": "r²SCAN+rVV10, from cells of slightly less and more volume with the shape and atoms relaxed, at 0 K", "program": "dft", "known_error": "In our tests of r²SCAN on three strongly magnetic metals, the net moment's fall with pressure was within 12% of the measured one in two of them, but three times too small in YFe₂, and in 29 crystals whose d ln m/d ln V was 1 or more, another meta-GGA found no magnetic order in half, and typically differed by a factor of two in the rest."}, "notes": ["Its molecules, chains or layers are only weakly bound to one another, so the modulus, and any slope per GPa, is rough.", "The values leave out spin–orbit coupling.", "The remaining notes are on the crystal's structure and ground state.", "Without a U, r²SCAN+rVV10 can turn an insulating sulfide or selenide with moments into a metal, as r²SCAN did GaV₄S₈ in our tests, though most such metals had no gap in HSE06 either.", "r²SCAN+rVV10 can give a metal moments that are too large, or that the real one lacks, and can choose the wrong order."], "caution": "Some of these results are doubtful; see the notes after them.", "values": {"log_moment_slope_with_log_volume": 1.42, "hydrostatic_bulk_modulus_GPa": 31.9}, "structure": {"cell": {"a": 13.77, "b": 3.522, "c": 8.551, "beta": 107.68}, "sites": [["Mn", "2a", 0, 0, 0], ["Ta", "4i", 0.3281, 0, 0.6508], ["Se", "4i", 0.132, 0, 0.5432], ["Se", "4i", 0.1893, 0, 0.1365], ["Se", "4i", 0.4772, 0, 0.1928]], "relaxed_in": "r²SCAN+rVV10", "starting_structure": "a calculated one from the Alexandria database"}, "ground_state": {"method": "r²SCAN+rVV10", "program": "dft", "energy_above_hull_meV_per_atom": 30, "magnetic_order": "ferromagnetic", "kind_of_order_is_decided_in_this_method": false}, "notes_on_the_results": {"notes": ["With 2% less and more volume (steps of 0.02 in ln V), and the shape and atoms relaxed, in the same magnetic order, the pressure changes by +0.69 and −0.59 GPa, which is a bulk modulus of 31.9 GPa. Each 1% of volume changes a by 0.51%, b by 0.20% and c by 0.41%, and the angles too.", "The integral of the spin density's size, which is 0.55 μB per atom, changes by −3.41% when squeezed and by +2.28% when stretched, so d ln m/d ln V is 1.42. The net moment changes by −0.138 and +0.086 μB per formula unit.", "Its elastic constants give a hydrostatic bulk modulus of 33.8 GPa instead, so the modulus and any slopes are rough.", "The remaining notes are on the crystal's structure and ground state.", "The magnetic order is undecided, since the lowest states are too close to rank with confidence."]}, "run_times": {"this_property": ["r²SCAN+rVV10 relaxation in a fixed cell, 9 runs (9 atoms, 480 k-points, spin-polarised): from 43 s (2 steps) to 1.8 min (5 steps) on 16 vCPUs (Intel Xeon), summing to 12 min."]}}